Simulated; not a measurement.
{"formula": "BaSbO2Cl", "space_group": "Cmcm", "property": "point defect", "of": {"defect": "Ba vacancy"}, "method": {"name": "HSE06 supercell at one k-point, with the atoms held where r²SCAN left them after a search in PBEsol, and corrected for its size", "program": "VASP 6.6.1, with our DFT code for the band gap and the permittivities, and pydefect 0.10.1 for the correction", "known_error": "This sort of defect wasn't checked systematically, but donors' levels deeper than 0.1 eV were 0.3 eV from measured ones on average, and anion vacancies' 0.5 eV; it binds localised holes less deeply than our study in r²SCAN, by up to 2 eV in the widest gaps."}, "notes": ["Charges from +4 to −2 were calculated, in a supercell of 60 atoms whose images lie 11.1 Å apart. There, at one mean-value k-point, away from Γ, VASP relaxed 34 defect structures with PBEsol, and then, with r²SCAN, the best at each charge that the defect held. A relaxation stops, often at its first step in the second functional, once it is predicted to gain under 4 meV more in the first or 8 meV in the second, and that gain is counted. One that runs out of steps may have up to 50 meV left. The size correction (after Kumagai and Oba) uses a static permittivity of 9.1 to 12.3 by axis.", "Only the nearest neighbours are listed, so longer bonds may be left out.", "The remaining notes are on the crystal's structure and ground state.", "The gap in r²SCAN is typically 20 to 30% too narrow, by our tests."], "caution": "Some of these results are doubtful; see the notes after them.", "values": {"host_band_gap_eV": 3.98, "stable_charges": [0, -1, -2], "further_charges_may_be_stable": true, "transition_levels": [{"charges": "0/-1", "above_valence_band_eV": 0.79, "below_conduction_band_eV": 3.19}, {"charges": "-1/-2", "above_valence_band_eV": 0.82, "below_conduction_band_eV": 3.16}]}, "structure": {"cell": {"a": 5.88, "b": 12.924, "c": 5.544}, "sites": [["Ba", "4c", 0, 0.1278, 0.25], ["Sb", "4c", 0, 0.4311, 0.25], ["O", "8e", 0.2837, 0, 0], ["Cl", "4c", 0, 0.7518, 0.25]], "relaxed_in": "r²SCAN", "starting_structure": "a measured one from the Crystallography Open Database"}, "ground_state": {"method": "r²SCAN", "program": "our DFT code", "energy_above_hull_meV_per_atom": 0, "magnetic_order": "none"}, "notes_on_the_results": {"notes": ["VASP then ran HSE06 on three of the defect's structures and on the perfect cell, with the atoms held. Those are the states that were stable in r²SCAN or might become so, and the hybrid hasn't tested any other charge. The valence-band top is the perfect cell's highest level, moved by r²SCAN's step from its k-point to the true top, and the gap of 4.0 eV is HSE06's by our DFT code. These values leave out spin–orbit coupling, which narrows the ground state's gap by 0.02 eV.", "As the Fermi level rises through the gap, the defect's charge goes from 0 to −1, then −2. (0/−1) lies 0.79 eV above the valence-band top and 3.19 eV below the conduction-band bottom. (−1/−2) lies 0.82 eV above the valence-band top and 3.16 eV below the conduction-band bottom. No positive state was found to be stable in the gap.", "Counting from the valence-band top, the study from r²SCAN's energies, in the same gap, has (0/−1) unsettled at 0.17 eV; (−1/−2) at 1.24 eV. That study's energy at a charge of −1 isn't plain r²SCAN's, whose self-interaction tends to spread a carrier. The trapped hole's energy is taken from its orbital, as calculated in the same structure without that carrier.", "At a charge of −2, its 4 nearest O (at first 2.73 Å away) move about 0.2 Å outwards, and its 2 nearest Cl (at first 3.18 Å away) move about 0.1 Å outwards. At a charge of −1, with one unpaired electron and 83% of the atoms' spin on one Sb and four O, its 4 nearest O (at first 2.73 Å away) move about 0.2 Å outwards, and its 2 nearest Cl (at first 3.18 Å away) move about 0.1 Å outwards. At a charge of 0, one Cl atom nearby moves 2.2 Å, and then has 1 Sb at 2.33 Å.", "With self-interaction taken out, the study in r²SCAN traps a hole 1.24 eV from the valence-band top, at a charge of −1. Methods can differ by half an eV or more on such a carrier, even on one structure.", "At a charge of 0 or above, the vacancy's holes can bond the anions around it in many ways. So further starting structures brought those anions together, or moved one towards the empty site. The most promising new structures, if any, were also relaxed in r²SCAN, and count where it finds them clearly lower. A still lower one isn't ruled out. At a charge of +3, r²SCAN's own state would be stable. It is left out, since this method can't put a further hole's energy on the same footing as the trapped first one's, so the defect may well turn positive.", "The charge −1 is stable by only 0.01 eV, which is within this method's error, so it may not be stable at all. HSE06 often makes so wide a gap too narrow, by a few tenths of an eV or, in the widest, by over 2 eV, so levels may lie further from one edge or both than is given, and one just inside the true gap may be missed."]}, "run_times": {"this_property": ["Our DFT code, r²SCAN single point (10 atoms, 48 k-points): 7 s on 4 vCPUs (AMD EPYC).", "Our DFT code, HSE06 single point with band energies (10 atoms, 36 k-points, bands at 3 k-points): 43 s on 16 vCPUs (AMD EPYC).", "Our DFT code, r²SCAN single point with band energies (10 atoms, 90 k-points, bands at 4 k-points): 10 s on 4 vCPUs (AMD EPYC).", "Our DFT code, r²SCAN DFPT Γ-point phonons, permittivity and Born charges with their ground state (10 atoms, 48 k-points, further k-points of its own for the field's response): 26 s on 16 vCPUs (AMD EPYC).", "pydefect, finite-size charge corrections, 37 runs: 2 to 4 s each on 4 vCPUs, summing to 1.7 min.", "Its runs, timed or not, include those on the perfect crystal, and the semilocal search for the defect's structures."]}}